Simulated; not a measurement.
{"material": "P6₃/mmc Cr₂AlC(0001) on Pm-3m HfRu(100)", "family": "joints between two conductors", "design": {"substrate": "HfRu", "film": "Cr2AlC", "fit": 1}, "method": "One abrupt interface between two stoichiometric slabs in vacuum, at 0 K, with the film strained to the substrate. Indices are on the axes of each space group's standard setting. Each crystal was relaxed beforehand in r²SCAN+rVV10 in VASP. The learned potential PET-MAD ranked its faces and endings, and with D3 chose the arrangement, and but for magnetic metals and some other magnets set the film's thinning and inner displacements and each slab's far face, which DFT holds as they are. r²SCAN+rVV10 in our DFT code (PAW, 480 eV, dipole correction) relaxed up to 6 Å on each side of the interface, and the same atoms of each slab alone, for up to three pairs of endings. The values are those of the pair with the highest work of separation less the cost of its two cuts, which is the potential's less what the bare slabs gain in DFT.", "check_against_measurements": {"summary": "The works were compared with published values for 30 pairs. The 6 pairs of solid elements, whose values rest on estimated surface energies, were 0.27 J/m² off (root mean square), but the 24 of a metal on a carbide, nitride or boride, mostly measured as liquid drops and then raised by 28% (the median by which the solid metals' calculated surface energies exceed their liquids' measured surface tensions), were 1.3 J/m² too high on average, and their differences hardly beat predicting none (1.15 against 1.26 J/m²). The work functions of 41 faces, nearly all of elements, were 0.31 eV off, and 0.11 eV too low on average. Works between other compounds, and the distance, are unchecked. About a fifth of the library was added after this comparison: most of its magnets, ordered alloys and semimetals, every crystal of over 24 atoms, and those with Pr, Nd or a noble gas.", "properties": {"work of separation": {"bar": "missed, with an error in a change of 1.18 J/m², against a bar of 0.45 and 1.44 for predicting no change", "least_change_taken_as_resolved": "1.45 J/m²"}, "contact potential": {"bar": "missed, with an error in a change of 0.41 eV, against a bar of 0.30 and 0.82 for predicting no change", "least_change_taken_as_resolved": "0.45 eV"}}}, "warnings": ["Cr₂AlC is taken to have no magnetic order, and so has no spin here, whether or not r²SCAN would give it a moment.", "Nothing tests how far the two crystals would react in time, or whether this interface could be grown. Other faces, endings or oxygen contents can give very different values."], "substrate": {"formula": "HfRu", "space_group": "Pm-3m", "lattice_lengths_A": [3.219, 3.219, 3.219], "face": "(100)", "cells_in_the_ending": 1, "outer_planes_before_relaxing": "Ru, Hf at 1.6 Å", "on_the_relaxed_bare_face": "each element's outermost atom lies at a depth of 0.0 Å for Ru and 1.3 Å for Hf", "bare_work_function_eV": 3.96}, "film": {"formula": "Cr2AlC", "space_group": "P6_3/mmc", "lattice_lengths_A": [2.824, 2.824, 12.603], "face": "(0001)", "cells_in_the_ending": 1, "outer_planes_before_relaxing": "Al, Cr at 2.1 Å", "on_the_relaxed_bare_face": "each element's outermost atom lies at a depth of 0.0 Å for Al, 2.1 Å for Cr and 3.1 Å for C", "note": "The lattice lengths are the unstrained crystal's, and the bare levels the strained film's.", "bare_work_function_eV": 4.51}, "fit": "15 cells of Cr₂AlC(0001) on 10 of HfRu(100), with [25-70] along [013], in 103.6 Å² and 200 atoms; the film is strained by +2.0% and −1.9% in the plane and −0.2% along its normal", "values": {"work_of_separation_J_per_m2": 4.71, "shortest_distance_across_A": 2.36, "contact_potential_eV": 0.55}, "standard_errors": {"work_of_separation_J_per_m2": 0.01, "contact_potential_eV": 0.1, "shortest_distance_across_A": 0.03}, "definitions": {"work_of_separation_J_per_m2": "The energy to part the interface into two relaxed slabs, with the film still strained.", "shortest_distance_across_A": "The shortest distance between an atom of the substrate and one of the film.", "contact_potential_eV": "The film's work function less the substrate's, on the bare faces that join.", "standard_errors": "Rough allowances for tied endings, a field in a slab, charge in r²SCAN's bands or a semimetal's gap on the k-mesh. They aren't statistical, and leave out the method's own error."}, "search": ["the learned potential PET-MAD, with D3's dispersion, relaxed 32 placings of 4 pairs of endings, and has a work of separation of 5.04 J/m² for this one", "HfRu ends, before relaxing and in one cell of its face, in Ru, Hf at 1.6 Å", "Cr₂AlC ends, before relaxing and in one cell of its face, in Al, Cr at 2.1 Å"], "other_endings": ["in the same DFT with Cr₂AlC ending in Cr, C at 1.1 Å, Cr at 2.1 Å, which ranks 0.02 J/m² behind: contact potential +0.75 eV and work of separation 4.74 J/m², with a bare work function of 4.72 eV for Cr₂AlC and Cr–Ru nearest across (its joined cell's furthest atom, of Ru, moved 0.24 Å)", "in the same DFT with HfRu ending in Hf, Ru at 1.6 Å and Cr₂AlC ending in Cr, C at 1.1 Å, Cr at 2.1 Å, which ranks 0.46 J/m² behind: contact potential +0.33 eV and work of separation 4.32 J/m², with a bare work function of 4.39 eV for HfRu, a bare work function of 4.72 eV for Cr₂AlC and Cr–Hf nearest across (its joined cell's furthest atom, of Hf, moved 0.28 Å)", "another pair of endings ties with the first, in this ranking or in the potential's alone, so its values could have come first"], "bonding": "shortest distance across 2.36 Å (Al–Ru, the film's atom first); contacts within 1.17 times their covalent radii and 0.7 Å of both atoms' shortest: Al–Ru 31.8 per nm² at 2.36–3.08 Å, Al–Hf 2.9 per nm² at 3.12–3.19 Å", "structure": {"cell_A": [[3.219, 9.658, 0.0], [-9.658, 3.219, 0.0], [0.0, 0.0, 38.4]], "symbols": "Hf Ru Hf Ru Hf Ru Hf Ru Hf Ru Hf Ru Hf Ru Hf Ru Hf Ru Hf Ru Hf Ru Hf Ru Hf Ru Hf Ru Hf Ru Hf Ru Hf Ru Hf Ru Hf Ru Hf Ru Hf Ru Hf Ru Hf Ru Hf Ru Hf Ru Hf Ru Hf Ru Hf Ru Hf Ru Hf Ru Hf Ru Hf Ru Hf Ru Hf Ru Hf Ru Hf Ru Hf Ru Hf Ru Hf Ru Hf Ru Cr C Cr Al Cr C Cr Al Cr C Cr Al Cr C Cr Al Cr C Cr Al Cr C Cr Al Cr C Cr Al Cr C Cr Al Cr C Cr Al Cr C Cr Al Cr C Cr Al Cr C Cr Al Cr C Cr Al Cr C Cr Al Cr C Cr Al Cr C Cr Al Cr C Cr Al Cr C Cr Al Cr C Cr Al Cr C Cr Al Cr C Cr Al Cr C Cr Al Cr C Cr Al Cr C Cr Al Cr C Cr Al Cr C Cr Al Cr C Cr Al Cr C Cr Al Cr C Cr Al Cr C Cr Al", "substrate_atoms": 80, "positions_from_the_learned_potential_A": [[-6.44, 3.22, 7.32], [-4.83, 4.83, 8.86], [-6.44, 3.22, 10.55], [-4.83, 4.83, 12.15], [-6.44, 3.22, 13.77], [-4.81, 4.84, 15.36], [-6.44, 3.22, 16.99], [-4.79, 4.68, 18.51], [-6.44, 6.44, 7.32], [-4.83, 8.05, 8.86], [-6.44, 6.44, 10.55], [-4.83, 8.05, 12.15], [-6.43, 6.44, 13.81], [-4.84, 8.05, 15.4], [-6.38, 6.42, 17.13], [-4.83, 8.1, 18.58], [-6.44, 9.66, 7.32], [-4.83, 11.27, 8.86], [-6.44, 9.66, 10.55], [-4.83, 11.27, 12.15], [-6.45, 9.66, 13.82], [-4.85, 11.27, 15.34], [-6.48, 9.68, 17.13], [-4.89, 11.38, 18.47], [-3.22, 3.22, 7.32], [-1.61, 4.83, 8.86], [-3.22, 3.22, 10.55], [-1.61, 4.83, 12.15], [-3.21, 3.23, 13.79], [-1.59, 4.84, 15.39], [-3.17, 3.21, 17.02], [-1.51, 4.67, 18.57], [-3.22, 6.44, 7.32], [-1.61, 8.05, 8.86], [-3.22, 6.44, 10.55], [-1.61, 8.05, 12.15], [-3.21, 6.44, 13.83], [-1.63, 8.04, 15.39], [-3.2, 6.43, 17.17], [-1.72, 8.17, 18.55], [-3.22, 9.66, 7.32], [-1.61, 11.27, 8.86], [-3.22, 9.66, 10.55], [-1.61, 11.27, 12.15], [-3.23, 9.65, 13.8], [-1.62, 11.27, 15.33], [-3.29, 9.69, 17.08], [-4.85, 1.67, 18.45], [-9.66, 3.22, 7.32], [-8.05, 4.83, 8.86], [-9.66, 3.22, 10.55], [-8.05, 4.83, 12.15], [3.21, 9.66, 13.78], [-8.04, 4.84, 15.34], [3.18, 9.67, 17.01], [-8.02, 4.73, 18.49], [0.0, 3.22, 7.32], [-8.05, 8.05, 8.86], [0.0, 3.22, 10.55], [1.61, 4.83, 12.15], [0.01, 3.23, 13.8], [-8.04, 8.05, 15.4], [0.07, 3.2, 17.09], [-7.95, 8.01, 18.57], [0.0, 6.44, 7.32], [1.61, 8.05, 8.86], [0.0, 6.44, 10.55], [1.61, 8.05, 12.15], [-0.0, 6.44, 13.83], [1.58, 8.05, 15.37], [-0.02, 6.44, 17.18], [1.48, 8.2, 18.54], [0.0, 9.66, 7.32], [-1.61, 1.61, 8.86], [0.0, 9.66, 10.55], [-1.61, 1.61, 12.15], [-0.01, 9.65, 13.79], [-1.61, 1.61, 15.34], [-0.07, 9.68, 17.04], [-1.6, 1.59, 18.49], [-6.06, 11.39, 31.08], [2.25, 9.1, 30.07], [2.18, 7.46, 28.97], [-6.04, 11.4, 26.87], [2.2, 7.47, 24.78], [2.26, 9.1, 23.69], [-6.06, 11.38, 22.6], [2.26, 7.31, 20.57], [-3.27, 11.17, 31.08], [-4.62, 12.11, 30.07], [-4.68, 10.47, 28.97], [-3.25, 11.19, 26.87], [-4.67, 10.49, 24.76], [-4.61, 12.11, 23.64], [-3.26, 11.16, 22.57], [-4.65, 10.3, 20.57], [-3.7, 1.3, 31.08], [-5.05, 2.23, 30.07], [-1.89, 10.25, 28.97], [-3.68, 1.31, 26.87], [-1.88, 10.27, 24.75], [-5.04, 2.23, 23.63], [-3.67, 1.28, 22.58], [-1.87, 10.14, 20.53], [-7.56, 9.03, 31.08], [0.74, 6.74, 30.07], [0.68, 5.1, 28.97], [-7.54, 9.04, 26.87], [0.66, 5.09, 24.78], [0.75, 6.75, 23.73], [-7.57, 9.03, 22.66], [0.43, 5.05, 20.6], [-4.77, 8.81, 31.08], [-6.13, 9.75, 30.07], [-6.19, 8.1, 28.97], [-4.75, 8.83, 26.87], [-6.2, 8.1, 24.79], [-6.12, 9.75, 23.71], [-4.77, 8.81, 22.66], [-6.31, 8.07, 20.57], [-1.98, 8.6, 31.08], [-3.34, 9.53, 30.07], [-3.4, 7.89, 28.97], [-1.96, 8.61, 26.87], [-3.4, 7.9, 24.79], [-3.33, 9.54, 23.7], [-1.98, 8.6, 22.65], [-3.33, 7.85, 20.54], [0.81, 8.38, 31.08], [-0.54, 9.32, 30.07], [-0.61, 7.68, 28.97], [0.83, 8.4, 26.87], [-0.6, 7.69, 24.79], [-0.54, 9.33, 23.7], [0.81, 8.38, 22.64], [-0.47, 7.58, 20.51], [0.59, 3.45, 31.08], [-0.76, 4.38, 30.07], [-0.82, 2.74, 28.97], [0.62, 3.46, 26.87], [-0.82, 2.72, 24.76], [-0.79, 4.38, 23.7], [0.56, 3.44, 22.63], [-0.83, 2.78, 20.46], [-6.28, 6.45, 31.08], [-7.63, 7.39, 30.07], [-7.69, 5.74, 28.97], [-6.25, 6.46, 26.87], [-7.69, 5.72, 24.75], [-7.65, 7.39, 23.72], [-6.3, 6.47, 22.64], [-7.76, 5.92, 20.56], [-3.49, 6.24, 31.08], [-4.84, 7.17, 30.07], [-4.9, 5.53, 28.97], [-3.46, 6.25, 26.87], [-4.92, 5.51, 24.75], [-4.85, 7.18, 23.73], [-3.5, 6.27, 22.66], [-5.0, 5.75, 20.61], [-0.7, 6.02, 31.08], [-2.05, 6.96, 30.07], [-2.11, 5.31, 28.97], [-0.67, 6.04, 26.87], [-2.13, 5.31, 24.77], [-2.05, 6.97, 23.74], [-0.69, 6.05, 22.66], [-2.29, 5.39, 20.69], [-7.78, 4.09, 31.08], [0.53, 1.81, 30.07], [-9.19, 3.38, 28.97], [-7.75, 4.1, 26.87], [-9.17, 3.38, 24.74], [0.53, 1.78, 23.66], [-7.78, 4.08, 22.55], [-9.32, 3.34, 20.17], [-4.99, 3.87, 31.08], [-6.34, 4.81, 30.07], [-6.4, 3.17, 28.97], [-4.96, 3.89, 26.87], [-6.39, 3.16, 24.72], [-6.34, 4.79, 23.64], [-4.98, 3.87, 22.55], [-6.43, 3.18, 20.09], [-2.2, 3.66, 31.08], [-3.55, 4.6, 30.07], [-3.61, 2.95, 28.97], [-2.17, 3.67, 26.87], [-3.62, 2.95, 24.74], [-3.57, 4.59, 23.67], [-2.21, 3.65, 22.61], [-3.52, 3.0, 20.15], [-0.91, 1.08, 31.08], [-2.26, 2.02, 30.07], [0.9, 10.04, 28.97], [-0.89, 1.1, 26.87], [0.91, 10.04, 24.76], [-2.25, 2.0, 23.67], [-0.9, 1.06, 22.59], [0.85, 9.97, 20.43]], "relaxed_positions_A": [[-6.44, 3.22, 7.32], [-4.83, 4.83, 8.86], [-6.44, 3.22, 10.55], [-4.83, 4.83, 12.15], [-6.44, 3.22, 13.76], [-4.81, 4.82, 15.35], [-6.42, 3.2, 16.96], [-4.79, 4.65, 18.51], [-6.44, 6.44, 7.32], [-4.83, 8.05, 8.86], [-6.44, 6.44, 10.55], [-4.83, 8.05, 12.15], [-6.43, 6.44, 13.81], [-4.83, 8.04, 15.38], [-6.39, 6.4, 17.1], [-4.84, 8.09, 18.55], [-6.44, 9.66, 7.32], [-4.83, 11.27, 8.86], [-6.44, 9.66, 10.55], [-4.83, 11.27, 12.15], [-6.45, 9.65, 13.8], [-4.84, 11.26, 15.31], [-6.48, 9.67, 17.08], [-4.87, 11.34, 18.41], [-3.22, 3.22, 7.32], [-1.61, 4.83, 8.86], [-3.22, 3.22, 10.55], [-1.61, 4.83, 12.15], [-3.21, 3.22, 13.77], [-1.59, 4.82, 15.37], [-3.15, 3.19, 16.99], [-1.53, 4.68, 18.52], [-3.22, 6.44, 7.32], [-1.61, 8.05, 8.86], [-3.22, 6.44, 10.55], [-1.61, 8.05, 12.15], [-3.22, 6.43, 13.82], [-1.63, 8.04, 15.38], [-3.21, 6.41, 17.14], [-1.71, 8.16, 18.54], [-3.22, 9.66, 7.32], [-1.61, 11.27, 8.86], [-3.22, 9.66, 10.55], [-1.61, 11.27, 12.15], [-3.23, 9.65, 13.78], [-1.61, 11.26, 15.3], [-3.27, 9.68, 17.03], [-4.81, 1.64, 18.4], [-9.66, 3.22, 7.32], [-8.05, 4.83, 8.86], [-9.66, 3.22, 10.55], [-8.05, 4.83, 12.15], [3.22, 9.65, 13.76], [-8.03, 4.82, 15.34], [3.19, 9.64, 16.97], [-8.0, 4.7, 18.5], [0.0, 3.22, 7.32], [-8.05, 8.05, 8.86], [0.0, 3.22, 10.55], [1.61, 4.83, 12.15], [0.01, 3.22, 13.79], [-8.04, 8.04, 15.37], [0.08, 3.18, 17.05], [-7.97, 7.99, 18.52], [0.0, 6.44, 7.32], [1.61, 8.05, 8.86], [0.0, 6.44, 10.55], [1.61, 8.05, 12.15], [-0.0, 6.43, 13.81], [1.59, 8.04, 15.35], [-0.02, 6.43, 17.12], [1.48, 8.15, 18.52], [0.0, 9.66, 7.32], [-1.61, 1.61, 8.86], [0.0, 9.66, 10.55], [-1.61, 1.61, 12.15], [-0.0, 9.65, 13.77], [-1.6, 1.6, 15.33], [-0.04, 9.66, 17.0], [-1.56, 1.56, 18.48], [-6.06, 11.42, 30.99], [2.25, 9.13, 29.98], [2.19, 7.49, 28.89], [-6.03, 11.43, 26.79], [2.18, 7.5, 24.72], [2.25, 9.13, 23.64], [-6.06, 11.42, 22.57], [2.26, 7.32, 20.59], [-3.27, 11.2, 30.99], [-4.62, 12.14, 29.98], [-4.68, 10.5, 28.89], [-3.24, 11.22, 26.79], [-4.68, 10.5, 24.7], [-4.62, 12.14, 23.6], [-3.26, 11.2, 22.54], [-4.66, 10.38, 20.56], [-3.7, 1.33, 30.99], [-5.05, 2.26, 29.98], [-1.89, 10.28, 28.89], [-3.67, 1.34, 26.79], [-1.9, 10.29, 24.69], [-5.05, 2.26, 23.59], [-3.68, 1.32, 22.55], [-1.93, 10.21, 20.51], [-7.56, 9.06, 30.99], [0.75, 6.77, 29.98], [0.68, 5.13, 28.89], [-7.54, 9.07, 26.79], [0.66, 5.12, 24.74], [0.74, 6.77, 23.68], [-7.56, 9.05, 22.63], [0.46, 5.07, 20.58], [-4.77, 8.84, 30.99], [-6.12, 9.78, 29.98], [-6.18, 8.14, 28.89], [-4.75, 8.86, 26.79], [-6.2, 8.13, 24.73], [-6.12, 9.78, 23.66], [-4.78, 8.83, 22.6], [-6.34, 8.09, 20.53], [-1.98, 8.63, 30.99], [-3.33, 9.56, 29.98], [-3.39, 7.92, 28.89], [-1.96, 8.64, 26.79], [-3.41, 7.93, 24.72], [-3.33, 9.56, 23.63], [-1.97, 8.61, 22.59], [-3.34, 7.84, 20.5], [0.81, 8.41, 30.99], [-0.54, 9.35, 29.98], [-0.6, 7.71, 28.89], [0.83, 8.43, 26.79], [-0.61, 7.72, 24.73], [-0.54, 9.36, 23.64], [0.81, 8.41, 22.6], [-0.47, 7.54, 20.5], [0.59, 3.48, 30.99], [-0.76, 4.41, 29.98], [-0.82, 2.77, 28.89], [0.62, 3.49, 26.79], [-0.84, 2.75, 24.71], [-0.79, 4.4, 23.66], [0.56, 3.48, 22.6], [-0.82, 2.82, 20.45], [-6.27, 6.48, 30.99], [-7.63, 7.42, 29.98], [-7.69, 5.77, 28.89], [-6.25, 6.49, 26.79], [-7.71, 5.74, 24.7], [-7.65, 7.41, 23.68], [-6.3, 6.5, 22.61], [-7.77, 5.95, 20.53], [-3.48, 6.27, 30.99], [-4.83, 7.2, 29.98], [-4.9, 5.56, 28.89], [-3.46, 6.28, 26.79], [-4.93, 5.53, 24.7], [-4.85, 7.2, 23.68], [-3.49, 6.29, 22.62], [-5.01, 5.79, 20.59], [-0.69, 6.05, 30.99], [-2.04, 6.99, 29.98], [-2.11, 5.35, 28.89], [-0.67, 6.07, 26.79], [-2.13, 5.33, 24.72], [-2.05, 6.99, 23.68], [-0.69, 6.07, 22.63], [-2.28, 5.38, 20.66], [-7.78, 4.12, 30.99], [0.53, 1.84, 29.98], [-9.19, 3.41, 28.89], [-7.75, 4.13, 26.79], [-9.19, 3.41, 24.69], [0.52, 1.82, 23.62], [-7.79, 4.12, 22.51], [-9.36, 3.29, 20.15], [-4.99, 3.91, 30.99], [-6.34, 4.84, 29.98], [-6.4, 3.2, 28.89], [-4.96, 3.92, 26.79], [-6.41, 3.2, 24.66], [-6.35, 4.83, 23.59], [-4.98, 3.91, 22.51], [-6.42, 3.13, 20.08], [-2.2, 3.69, 30.99], [-3.55, 4.63, 29.98], [-3.61, 2.98, 28.89], [-2.17, 3.7, 26.79], [-3.64, 2.98, 24.69], [-3.57, 4.62, 23.63], [-2.22, 3.68, 22.59], [-3.5, 2.97, 20.15], [-0.91, 1.12, 30.99], [-2.26, 2.05, 29.98], [0.9, 10.07, 28.89], [-0.88, 1.13, 26.79], [0.89, 10.07, 24.71], [-2.26, 2.03, 23.62], [-0.91, 1.1, 22.55], [0.77, 9.96, 20.39]], "largest_force_eV_per_A": 0.046}, "run_times": ["structure search with the learned potential PET-MAD and D3 (200 atoms): 187 s on 16 vCPUs (AMD EPYC).", "r²SCAN+rVV10 relaxation of a slab in our DFT code, 7 runs (80 to 200 atoms): 88 to 1,316 s each on 16 vCPUs (AMD EPYC, Intel Xeon).", "r²SCAN+rVV10 single point of a slab in our DFT code, 3 runs (200 atoms): 469 to 487 s each on 60 vCPUs (AMD EPYC, Intel Xeon).", "r²SCAN+rVV10 single point of a slab in our DFT code, 4 runs (80 to 120 atoms): 57 to 325 s each on 16 vCPUs (AMD EPYC, Intel Xeon)."]}